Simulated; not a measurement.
{"formula": "Y2W2O9", "space_group": "Pbcn", "property": "refractive index and optical absorption", "method": {"name": "r²SCAN by independent particles, moved to HSE06's gap, without excitons, local fields, phonons or spin–orbit coupling", "program": "dft", "known_error": "In our tests on 54 crystals with direct gaps over 1.2 eV, it missed the refractive index measured below the gap by 3% on average, while Abbe numbers were about a quarter too high, and absorption near the edge was often only half the measured."}, "notes": ["If p, d or f levels of W form a band edge, spin–orbit coupling mixes them, which can brighten a weak or forbidden transition, though not one that parity forbids, and can shrink the spread between polarisations.", "The onsets share the error of HSE06's gap. In our tests on 25 oxides of early transition metals to which it gave 2 to 4 eV, HSE06 missed the measured gap, mostly an edge of absorption, by 0.4 eV on average, and was usually too wide.", "The remaining notes are on the crystal's structure and ground state.", "The gap in r²SCAN is typically 20 to 30% too narrow, by our tests."], "values": {"refractive_index_at_long_wavelengths": 2.12, "electronic_permittivity": 4.48, "refractive_index_at_589_nm": 2.17, "refractive_index_at_589_nm_by_polarisation": {"along a": 2.21, "along b": 2.19, "along c": 2.12}, "birefringence_at_long_wavelengths": 0.074, "birefringence_at_589_nm": 0.085, "abbe_number": 27, "onset_of_direct_absorption_at_1_per_μm_eV": 4.43, "onset_above_band_gap_eV": 0.67, "onset_of_direct_absorption_at_10_per_μm_eV": 4.96, "direct_absorption_at_589_nm_per_μm": 0, "efficiency_of_an_ideal_solar_cell_0.5_μm_thick_by_direct_absorption_percent": 0.0}, "structure": {"cell": {"a": 22.969, "b": 5.318, "c": 5.535}, "sites": [["Y", "8d", 0.2017, 0.2244, 0.0472], ["W", "8d", 0.0756, 0.2546, 0.6378], ["O", "4c", 0, 0.6515, 0.25], ["O", "8d", 0.0552, 0.066, 0.3934], ["O", "8d", 0.1, 0.461, -0.0116], ["O", "8d", 0.1463, 0.1148, 0.6986], ["O", "8d", 0.2402, 0.4967, 0.3036]], "relaxed_in": "r²SCAN", "starting_structure": "a calculated one from the Materials Project"}, "ground_state": {"method": "r²SCAN", "program": "dft", "energy_above_hull_meV_per_atom": 63, "magnetic_order": "none"}, "notes_on_the_results": {"notes": ["Every transition is moved up by 0.98 eV, which makes the least direct gap 3.88 eV, as in HSE06. The band gap in HSE06 is 3.76 eV, and without phonons nothing is absorbed between the two.", "The transition across r²SCAN's least direct gap, at Γ, is forbidden or nearly so: its Kane energy 2|p|²/m is under 0.01 eV. The first transition at that point whose mean Kane energy is 1 eV or more lies 1.49 eV higher.", "Direct absorption that is under 1 per μm, but can still matter in a thick piece, begins at the least direct gap of 3.88 eV.", "Some polarisation reaches 1 per μm at 4.13 eV, and at 4.51 eV all of them do, a spread of 0.38 eV. By axis, it is first reached at 4.13 eV along a, 4.22 eV along b and 4.51 eV along c. In between, the strongest absorption falls back to 1.0 per μm, at 4.20 eV.", "Up to 11 eV, the mean ε₂, smoothed by 0.1 eV, has peaks of 6.2 at 5.9 eV and 5.4 at 10.3 eV.", "The remaining notes are on the crystal's structure and ground state.", "Another structure of this formula, one from the Materials Project in space group P-1, lies 20 meV per atom below the crystal."]}, "run_times": {"this_property": ["HSE06 single point with band energies (52 atoms, 18 k-points, bands at 7 k-points): 76 s on 32 vCPUs (Intel Xeon).", "r²SCAN single point with independent-particle optics (52 atoms, 24 k-points, 12-point k-mesh for the optics, 436 bands, k·p interpolation between the k-points): 55 s on 16 vCPUs (AMD EPYC).", "r²SCAN single point with independent-particle optics (52 atoms, 24 k-points, 1 k-point for the optics, 159 empty bands): 26 s on 16 vCPUs (AMD EPYC).", "Together these used 62 vCPU-minutes."]}}